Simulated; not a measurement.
{"formula": "VCoRhGa", "space_group": "F-43m", "property": "orbital make-up of the electronic states", "method": {"name": "r²SCAN, with Löwdin's projections of the states", "program": "our DFT code", "known_error": "In our tests on 61 crystals, our DFT code and VASP agreed within 0.05 eV on a centre and 1 point on a share nine times in ten, but another choice of orbitals often changes a share by 10 to 60% of itself, and typically moves a centre by 0.1 eV, or by 0.3 for an early metal's d and 0.7 for a metal's p."}, "notes": ["Our DFT code projects the states on free atoms' orbitals, made orthogonal by Löwdin's method, and our own script averages over energy, so counts and shares are approximate.", "A shell's centre is the mean energy of the middle 80% of its filled states, over all its element's atoms, and its marks are the means around their 10% and 90% points. Its count includes its share of the bonds, so a formally empty shell has one too.", "Energies are from the Fermi level, and states are counted down to −12 eV, or −17 for V 3d, Ga 4s and Ga 4p. A shell may have gaps between its marks, so its centre is a mean and needn't be a level. Weight in a distant band can pull a mark far out, and the centre too.", "Densities of states are of both spins, and are converged to about 5%, except beside narrow peaks and in dips. Those at the Fermi level are averaged over about 0.1 eV, so beside a steep edge they take in its tail.", "The rest of the states lies in shells that aren't named, such as most elements' outer s, or in no orbital, as between the atoms. Most metals' empty p shells aren't projected on, so their neighbours' counts and shares take in part of that weight.", "The remaining notes are on the crystal's structure and ground state.", "r²SCAN puts the magnetic metals Cr, Fe and Co too low in energy beside many of their compounds, so one that has been made can seem unstable, most of all where that element is among its competing phases.", "r²SCAN can give a metal moments that are too large, or that the real one lacks, and can choose the wrong order."], "caution": "The crystal's structure or ground state is in some doubt; see the notes after the results.", "structure": {"cell": {"a": 5.903}, "sites": [["V", "4a", 0, 0, 0], ["Co", "4c", 0.25, 0.25, 0.25], ["Rh", "4d", 0.75, 0.75, 0.75], ["Ga", "4b", 0.5, 0.5, 0.5]], "relaxed_in": "r²SCAN", "starting_structure": "a calculated one from the Alexandria database"}, "values": {"filled_shells": {"V 3d": {"electrons_per_atom": 3.8, "centre_eV": -2.32, "lower_mark_eV": -4.9, "upper_mark_eV": -0.3}, "Co 3d": {"electrons_per_atom": 7.8, "centre_eV": -2.3, "lower_mark_eV": -4.2, "upper_mark_eV": -0.8}, "Rh 4d": {"electrons_per_atom": 8.3, "centre_eV": -3.49, "lower_mark_eV": -5.3, "upper_mark_eV": -1.5}, "Ga 4s": {"electrons_per_atom": 1.2, "centre_eV": -7.83, "lower_mark_eV": -9.3, "upper_mark_eV": -3.1}, "Ga 4p": {"electrons_per_atom": 2.6, "centre_eV": -3.85, "lower_mark_eV": -6.2, "upper_mark_eV": -1.0}}, "states_at_the_fermi_level_per_eV_per_atom": 0.13, "mean_states_per_eV_per_atom_in_ranges_from_the_fermi_level": {"−1.5 to 0 eV": 0.83, "−0.3 to 0 eV": 0.61, "0 to 0.3 eV": 0.15, "0 to 1.5 eV": 1.04}, "shares_at_the_fermi_level_percent": {"V 3d": 66, "Co 3d": 21, "Rh 4d": 6, "Ga 4p": 5, "the rest": 2}, "states_at_the_fermi_level_per_eV_per_atom_of_its_element": {"V 3d": 0.35, "Co 3d": 0.11, "Rh 4d": 0.031, "Ga 4s": 0.001, "Ga 4p": 0.026}}, "ground_state": {"method": "r²SCAN", "program": "our DFT code", "energy_above_hull_meV_per_atom": 12, "magnetic_order": "ferromagnetic"}, "notes_on_the_results": {"notes": ["Within 1.5 eV of the Fermi level the density of states, per eV and atom and averaged over about 0.1 eV, is highest (1.73) at +1.25 eV. Within 1.5 eV of the Fermi level it is lowest (0.098) at +0.10 eV.", "The remaining notes are on the crystal's structure and ground state.", "The crystal's relaxation moved far from the starting structure.", "The crystal's relaxation began in space group I-4m2 with 4 atoms in the primitive cell, and ended within 0.03 Å of the higher symmetry of space group F-43m."]}, "run_times": {"this_property": ["Our DFT code, r²SCAN single point with density of states (4 atoms, 10×10×10 k-mesh, 19×19×19 k-mesh for the density of states, spin-polarised): 47 s on 4 vCPUs (AMD EPYC)."]}}